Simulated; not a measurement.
{"formula": "Rb3YSc2Te6", "space_group": "C2/m", "property": "relaxed structure and formation energy", "method": {"name": "r²SCAN+rVV10", "program": "dft"}, "notes": ["A learned potential took the relaxation's first steps, and DFT finished it. No distortion of lower symmetry was looked for, except any that an order of spins or orbitals brings, so the crystal may be unstable against one.", "The values with spin–orbit coupling rest on a further run, with no atom moved. All the others leave it out.", "The hull is built from a list of measured and predicted phases of these elements, in the same method. Most of those were relaxed by a learned potential and then loosely by DFT, which in a few left the potential's cell as it was.", "In our tests the cohesive energies of 22 transition metals missed by 0.4 eV per atom on average, and a compound carries its elements' errors in proportion.", "A label such as Rb1 counts that element's sites, in the structure's order.", "The formation energy is relative to bcc Rb, hcp Y (ferromagnetic in r²SCAN+rVV10, unlike the real metal; the moments lower that metal by about 40 meV per Y atom), hcp Sc (ferromagnetic in r²SCAN+rVV10, unlike the real metal; the moments lower that metal by about 40 meV per Sc atom) and trigonal Te.", "Our list of phases has no other structure of this formula, so none was compared.", "The gap in r²SCAN+rVV10 is typically 20 to 30% too narrow, by our tests.", "With spin–orbit coupling a gap in r²SCAN+rVV10 is usually too narrow, so it needn't be nearer the real one than the gap without."], "values": {"formation_energy_eV_per_atom": -1.531, "energy_above_hull_meV_per_atom": 5, "cohesive_energy_eV_per_atom": 4.06, "band_gap_eV": 1.27, "gap_is_direct": false, "least_direct_gap_eV": 1.83, "density_g_per_cm3": 4.79, "volume_Å3_per_atom": 34.69, "magnetic_order": "none", "formation_energy_with_spin_orbit_eV_per_atom": -1.523, "band_gap_with_spin_orbit_eV": 0.99, "least_direct_gap_with_spin_orbit_eV": 1.54, "dimensions_of_bonding": 3, "is_polar": false, "nearest_neighbours_Å": {"Sc–Te": 2.97, "Y–Te": 3.08, "Rb–Te": 3.54}, "neighbours": {"Rb1": "6 Te (2 at 3.54 and 4 at 3.62 Å)", "Rb2": "6 Te (2 at 3.56, 2 at 3.60 and 2 at 3.63 Å)", "Y": "6 Te at 3.08 Å [YTe₆ octahedron, angles 86 to 94°]", "Sc": "6 Te at 2.97 Å [ScTe₆ octahedron, angles 85 to 93°]", "Te1": "2 Sc at 2.97 Å, 1 Y at 3.08 Å and 3 Rb (1 at 3.54 and 2 at 3.60 Å)", "Te2": "2 Sc at 2.97 Å, 1 Y at 3.08 Å and 3 Rb (1 at 3.56, 1 at 3.62 and 1 at 3.63 Å)"}, "lowest_mixture_of_other_formulas": [{"formula": "RbScTe2", "space_group": "R-3m", "share_of_atoms": 0.667, "formation_energy_eV_per_atom": -1.474, "structure_is_by_analogy": true}, {"formula": "RbYTe2", "space_group": "R-3m", "share_of_atoms": 0.333, "formation_energy_eV_per_atom": -1.66, "structure_is_by_analogy": true}], "energy_above_that_mixture_meV_per_atom": 5}, "structure": {"cell": {"a": 7.563, "b": 13.097, "c": 8.775, "beta": 106.71}, "sites": [["Rb", "2a", 0, 0, 0], ["Rb", "4g", 0, 0.3374, 0], ["Y", "2d", 0, 0.5, 0.5], ["Sc", "4h", 0, 0.1672, 0.5], ["Te", "4i", 0.2196, 0, 0.6937], ["Te", "8j", 0.2376, 0.3276, 0.6955]], "relaxed_in": "r²SCAN+rVV10", "before_relaxation": {"source": "a calculated one from the Alexandria database", "space_group": "C2/m", "cell": {"a": 7.632, "b": 13.218, "c": 8.879, "beta": 106.68}, "sites": [["Rb", "2a", 0, 0, 0], ["Rb", "4g", 0, 0.3368, 0], ["Y", "2d", 0, 0.5, 0.5], ["Sc", "4h", 0, 0.1671, 0.5], ["Te", "4i", 0.2189, 0, 0.6918], ["Te", "8j", 0.2369, 0.3275, 0.6931]]}}, "notes_on_the_results": {"notes": ["Through its 6 Te, Y shares edges with 6 Sc. Through its 6 Te, Sc shares edges with 3 Y and 3 Sc. That count leaves out Rb.", "No moments survive from a start with parallel spins.", "The band gap is indirect, from Γ to the zone-boundary point k = (0, 1, 0). The least direct gap lies at Γ. Here k is in the reciprocal axes of the conventional cell."], "on_the_method": {"known_error": "On compounds with a large volume per atom in our tests, it missed measured formation enthalpies by 0.06 eV per atom and volumes by 1.7% on average. Its competing phases and elements may have used any of our builds. Put on one zero, their energies agreed within 0.13 meV per atom in nine of ten, but about one magnetic run in fifty ended in another state."}}, "run_times": {"relaxation_and_ground_state": ["The learned potential PET-MAD, first guess at the structure, which DFT may not use (12 atoms): 18 s on 4 vCPUs (AMD EPYC).", "r²SCAN+rVV10 single point, 2 runs (12 atoms): 21 s (18 k-points) and 36 s (3×3×3 k-mesh, spin-polarised) on 4 vCPUs (Intel Xeon).", "r²SCAN+rVV10 single point (12 atoms, 100 k-points): 14 s on 16 vCPUs (Intel Xeon).", "r²SCAN+rVV10 relaxation (12 atoms, 3×3×3 k-mesh, 6 steps): 10 s on 16 vCPUs (Intel Xeon).", "r²SCAN+rVV10 single point with band energies, 2 runs (12 atoms, 3×3×3 k-mesh): 5 s (bands at 33 k-points) and 7 s (bands at 73 k-points) on 16 vCPUs (AMD EPYC).", "r²SCAN+rVV10 single point with band energies (12 atoms, 3×3×3 k-mesh, bands at 15 k-points): 31 s on 4 vCPUs (Intel Xeon).", "r²SCAN+rVV10+SOC single point with band energies, 2 runs (12 atoms, 18 k-points): 16 s (bands at 11 k-points) and 20 s (with a search for the band edges over many further k-points) on 16 vCPUs (Intel Xeon).", "Together these used 26 vCPU-minutes."]}}